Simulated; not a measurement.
{"material": "amorphous Ti₀.₉Be₀.₁O₁.₉ on GaN", "family": "amorphous insulators on GaN and silicon carbide", "design": {"channel": "GaN", "host": "Ti", "guest": "Be", "share": 0.1, "nitrogen": 0}, "what": "one cell of amorphous Ti₀.₉Be₀.₁O₁.₉", "formula": "Be4Ti33O70", "method": "Quenched from the melt with the learned potential PET-MAD, which also gave the vibrations, and relaxed with its cell in r²SCAN (our DFT code). The gap with vibrations is from one snapshot, so its difference from the gap at rest is noisy. A gap is at Γ. It passes over one filled level for every 20 anions, and up to as many empty ones that are spread over fewer than ten atoms. Our DFT code is version 0.2.0, and VASP is version 6.6.1, in our patched build r10. PET-MAD gives forces in two ways, as the gradient of its energy and by a quicker direct prediction, which needn't agree with it. This cell was quenched with the gradient, and the glasses in the method's own check against measurements with the direct forces. The optical permittivity is from r²SCAN in VASP.", "check_against_measurements": {"summary": "Barriers for holes were compared with 18 photoemission values from three groups, mostly of simple oxides on GaN. A change of insulator within one group's values was 0.63 eV off, against 1.03 eV for predicting no change, but among the metal oxides alone it was hardly better than predicting no change. Barriers for electrons failed the same check (1.6 eV off, no better than no change), and oxynitrides, the interface's own dipole and the other properties are unchecked.", "properties": {"barrier for holes": {"bar": "missed, with an error in a change of 0.63 eV, where 0.5 was allowed and predicting no change gives 1.03", "least_change_taken_as_resolved": "0.65 eV"}}, "failed": {"barrier for electrons": "an error in a change of 1.63 eV, against a bar of 0.50 and 1.60 for predicting no change"}}, "known_limit": "Against 12 measured cases on GaN and SiC, ten of this method's conduction edges were within about 0.8 eV, as often high as low. MgO's was about 3 eV too low, and that of an oxide of Al and Ti 1.5 eV too high. So a change in the barrier for electrons between insulators was no better than predicting none.", "caveats": ["By our own rule, a cell is partly crystallised if its cations' strongest Bragg peak is over half a perfect crystal's. Glassy ones have 0.15 to 0.4 of it, and some lie between.", "The hybrid's gaps of these glasses can miss those of real films by about 2 eV either way. Silica's is 9.9 eV against a measured 8.9 (Afanas'ev and Stesmans, 2000), and MgO's barriers on GaN are 2.3 eV for holes and 0.1 for electrons, against a measured 1.2 and 2.8 (Supardan and colleagues, 2019)."], "quench_ps": 14.4, "partly_crystallised": false, "density_g_cm3": 3.387, "optical_permittivity_zz": 4.647, "gap_ev": {"r2scan": 3.243, "hse06": 4.441, "dielectric_dependent_pbe0": 4.871, "dielectric_dependent_pbe0_with_vibrations": 4.48}, "cations": {"Be": {"anions_around": 4.0, "median_bond_angstrom": 1.634}, "Ti": {"anions_around": 5.424, "median_bond_angstrom": 1.917}}, "largest_force_left_ev_angstrom": 0.012, "structure_from_learned_potential": {"lattice_angstrom": [[11.063, 0.0, 0.0], [0.0, 11.063, 0.0], [0.0, 0.0, 11.063]], "sites_fractional": [["Ti", 0.7056, 0.8887, 0.6662], ["Be", 0.7097, 0.7052, 0.4323], ["Ti", 0.1483, 0.9028, 0.5573], ["O", 0.3911, 0.7515, 0.1196], ["Ti", 0.7782, 0.8285, 0.1733], ["O", 0.9276, 0.7202, 0.1311], ["Ti", 0.4964, 0.0535, 0.3471], ["O", 0.7258, 0.5993, 0.8474], ["O", 0.2521, 0.6129, 0.9477], ["O", 0.3093, 0.561, 0.3504], ["O", 0.394, 0.1227, 0.4637], ["Ti", 0.4919, 0.4215, 0.6618], ["O", 0.4019, 0.0299, 0.7227], ["O", 0.007, 0.9636, 0.8888], ["O", 0.2646, 0.1992, 0.7663], ["O", 0.058, 0.2833, 0.8543], ["O", 0.646, 0.4511, 0.6434], ["O", 0.0059, 0.5242, 0.9496], ["Be", 0.9852, 0.9985, 0.7447], ["Ti", 0.2848, 0.4868, 0.4977], ["Be", 0.6582, 0.1912, 0.7152], ["Ti", 0.3729, 0.1834, 0.6239], ["O", 0.8681, 0.2166, 0.2387], ["O", 0.9427, 0.1379, 0.7366], ["Ti", 0.8732, 0.2405, 0.85], ["O", 0.6916, 0.2732, 0.4225], ["O", 0.5685, 0.7373, 0.4113], ["Ti", 0.3607, 0.4818, 0.9528], ["Ti", 0.1119, 0.9682, 0.0152], ["O", 0.8506, 0.397, 0.826], ["O", 0.2894, 0.2943, 0.2829], ["Ti", 0.613, 0.6916, 0.9199], ["O", 0.4864, 0.1631, 0.225], ["O", 0.0702, 0.7803, 0.6402], ["O", 0.5284, 0.6214, 0.2346], ["O", 0.9844, 0.6277, 0.4374], ["Ti", 0.0285, 0.4829, 0.5487], ["O", 0.7721, 0.776, 0.5475], ["Ti", 0.2105, 0.4688, 0.2482], ["Ti", 0.8573, 0.8608, 0.886], ["O", 0.3556, 0.3478, 0.5742], ["O", 0.4969, 0.5851, 0.9948], ["O", 0.6923, 0.8391, 0.8281], ["O", 0.6947, 0.5491, 0.439], ["Ti", 0.9419, 0.745, 0.5512], ["Ti", 0.2185, 0.166, 0.3958], ["O", 0.4101, 0.9177, 0.318], ["O", 0.1078, 0.017, 0.6677], ["O", 0.9371, 0.7221, 0.8944], ["O", 0.0824, 0.3468, 0.1628], ["Ti", 0.1177, 0.2774, 0.0078], ["O", 0.4449, 0.5465, 0.5422], ["O", 0.4651, 0.1013, 0.9527], ["O", 0.7946, 0.723, 0.31], ["O", 0.1947, 0.1225, 0.9943], ["O", 0.3523, 0.4828, 0.1409], ["O", 0.9201, 0.1915, 0.0039], ["O", 0.889, 0.476, 0.2407], ["O", 0.521, 0.2422, 0.6827], ["O", 0.5495, 0.8386, 0.6337], ["Ti", 0.4127, 0.8632, 0.7078], ["O", 0.6827, 0.0523, 0.6531], ["O", 0.0018, 0.8703, 0.4471], ["Ti", 0.9338, 0.6224, 0.2729], ["Ti", 0.4428, 0.3233, 0.2111], ["Ti", 0.9912, 0.0177, 0.3518], ["O", 0.6971, 0.2017, 0.8582], ["O", 0.6925, 0.7371, 0.0476], ["O", 0.1706, 0.0025, 0.4025], ["O", 0.2743, 0.9272, 0.908], ["O", 0.2966, 0.8406, 0.5956], ["O", 0.4236, 0.4599, 0.8043], ["Ti", 0.9652, 0.3282, 0.2927], ["Ti", 0.0509, 0.6543, 0.0336], ["Ti", 0.7465, 0.3887, 0.5179], ["Ti", 0.7435, 0.1325, 0.5034], ["O", 0.2533, 0.3543, 0.9753], ["O", 0.1031, 0.5885, 0.1887], ["O", 0.9276, 0.5793, 0.6589], ["O", 0.6258, 0.8863, 0.2128], ["O", 0.5145, 0.4042, 0.3284], ["O", 0.2, 0.1941, 0.5528], ["O", 0.1783, 0.5542, 0.592], ["O", 0.8943, 0.0825, 0.4672], ["O", 0.1336, 0.4258, 0.4012], ["Ti", 0.5922, 0.1964, 0.9948], ["Ti", 0.537, 0.56, 0.3925], ["Be", 0.4436, 0.6027, 0.1288], ["Ti", 0.5055, 0.7938, 0.2659], ["O", 0.5157, 0.331, 0.0494], ["O", 0.6383, 0.033, 0.4208], ["O", 0.4437, 0.7726, 0.8541], ["O", 0.7617, 0.2548, 0.6306], ["O", 0.9063, 0.3895, 0.4584], ["O", 0.0635, 0.1871, 0.3465], ["Ti", 0.0988, 0.2082, 0.7012], ["Ti", 0.3255, 0.0815, 0.8774], ["O", 0.1492, 0.8012, 0.0359], ["O", 0.6955, 0.1283, 0.0983], ["Ti", 0.8521, 0.0903, 0.1236], ["O", 0.0414, 0.0199, 0.1515], ["Ti", 0.317, 0.7654, 0.977], ["Ti", 0.8852, 0.5565, 0.825], ["O", 0.8552, 0.9658, 0.2571], ["O", 0.877, 0.9054, 0.7181], ["O", 0.0519, 0.3483, 0.6366], ["O", 0.8255, 0.9347, 0.0346]]}, "structure_after_r2scan": {"lattice_angstrom": [[11.203, 0.294, 0.099], [0.294, 11.109, 0.011], [0.099, 0.011, 10.783]], "sites_fractional": [["Ti", 0.7084, 0.8883, 0.6666], ["Be", 0.71, 0.7045, 0.4343], ["Ti", 0.1573, 0.8938, 0.5512], ["O", 0.3836, 0.7503, 0.12], ["Ti", 0.7799, 0.8446, 0.1844], ["O", 0.9207, 0.7211, 0.1256], ["Ti", 0.5178, 0.0406, 0.3266], ["O", 0.7343, 0.6067, 0.8872], ["O", 0.2535, 0.6106, 0.9476], ["O", 0.2895, 0.5664, 0.352], ["O", 0.3986, 0.1121, 0.4533], ["Ti", 0.4883, 0.4126, 0.6566], ["O", 0.4032, 0.0256, 0.7182], ["O", 0.0096, 0.963, 0.8841], ["O", 0.265, 0.196, 0.7653], ["O", 0.0509, 0.2745, 0.8591], ["O", 0.6378, 0.4513, 0.6514], ["O", 0.012, 0.5201, 0.9521], ["Be", 0.9908, 0.9968, 0.7357], ["Ti", 0.2822, 0.4895, 0.5012], ["Be", 0.6501, 0.1876, 0.7199], ["Ti", 0.3757, 0.1769, 0.6132], ["O", 0.8774, 0.2151, 0.2352], ["O", 0.9482, 0.1356, 0.7254], ["Ti", 0.855, 0.2403, 0.8295], ["O", 0.6999, 0.2837, 0.4308], ["O", 0.5712, 0.7389, 0.4043], ["Ti", 0.3668, 0.4748, 0.9573], ["Ti", 0.1137, 0.9692, 0.0101], ["O", 0.8463, 0.3994, 0.8296], ["O", 0.29, 0.2973, 0.2828], ["Ti", 0.6052, 0.696, 0.9371], ["O", 0.4889, 0.165, 0.219], ["O", 0.0807, 0.773, 0.6324], ["O", 0.5219, 0.6166, 0.2359], ["O", 0.9796, 0.6293, 0.4382], ["Ti", 0.0256, 0.4844, 0.5546], ["O", 0.7741, 0.7759, 0.5459], ["Ti", 0.2038, 0.4682, 0.2524], ["Ti", 0.8659, 0.863, 0.8794], ["O", 0.3546, 0.3441, 0.5663], ["O", 0.4937, 0.5833, 0.9955], ["O", 0.7041, 0.8365, 0.8304], ["O", 0.6965, 0.5503, 0.4442], ["Ti", 0.947, 0.7598, 0.5464], ["Ti", 0.2292, 0.1558, 0.3891], ["O", 0.4187, 0.9153, 0.3001], ["O", 0.1167, 0.0084, 0.6639], ["O", 0.9468, 0.7224, 0.8885], ["O", 0.0818, 0.3486, 0.161], ["Ti", 0.1256, 0.2842, 0.004], ["O", 0.4376, 0.5473, 0.5429], ["O", 0.463, 0.0984, 0.9546], ["O", 0.7905, 0.7244, 0.3093], ["O", 0.1947, 0.1218, 0.9978], ["O", 0.3503, 0.4847, 0.146], ["O", 0.8922, 0.1735, 0.9819], ["O", 0.8874, 0.476, 0.24], ["O", 0.5201, 0.2361, 0.6732], ["O", 0.5578, 0.8417, 0.6302], ["Ti", 0.4184, 0.8601, 0.703], ["O", 0.6888, 0.053, 0.6614], ["O", 0.0066, 0.8739, 0.4409], ["Ti", 0.9298, 0.6207, 0.2703], ["Ti", 0.4417, 0.3293, 0.218], ["Ti", 0.0011, 0.026, 0.3426], ["O", 0.6819, 0.2055, 0.8626], ["O", 0.6422, 0.759, 0.081], ["O", 0.1744, 0.9969, 0.3955], ["O", 0.2735, 0.926, 0.9081], ["O", 0.3066, 0.8313, 0.5902], ["O", 0.4208, 0.4537, 0.8015], ["Ti", 0.9664, 0.3277, 0.2941], ["Ti", 0.0523, 0.6567, 0.0294], ["Ti", 0.7509, 0.3947, 0.5283], ["Ti", 0.7489, 0.1374, 0.5089], ["O", 0.2583, 0.3544, 0.9714], ["O", 0.0958, 0.5901, 0.1889], ["O", 0.9246, 0.5768, 0.6677], ["O", 0.6294, 0.9165, 0.2359], ["O", 0.5104, 0.4075, 0.337], ["O", 0.2053, 0.1882, 0.5475], ["O", 0.1709, 0.5467, 0.603], ["O", 0.8993, 0.0892, 0.4637], ["O", 0.1284, 0.4261, 0.403], ["Ti", 0.5814, 0.1945, 0.0023], ["Ti", 0.5396, 0.5664, 0.3987], ["Be", 0.434, 0.6017, 0.1334], ["Ti", 0.5203, 0.7932, 0.2447], ["O", 0.5029, 0.3361, 0.0448], ["O", 0.6429, 0.049, 0.4296], ["O", 0.449, 0.7729, 0.8544], ["O", 0.763, 0.2545, 0.6472], ["O", 0.9082, 0.39, 0.4631], ["O", 0.0734, 0.1873, 0.3413], ["Ti", 0.1001, 0.2043, 0.7013], ["Ti", 0.3264, 0.0794, 0.8779], ["O", 0.1462, 0.8012, 0.034], ["O", 0.6904, 0.1325, 0.108], ["Ti", 0.8468, 0.0942, 0.1184], ["O", 0.0377, 0.0189, 0.152], ["Ti", 0.3135, 0.7605, 0.9742], ["Ti", 0.8879, 0.5542, 0.8371], ["O", 0.8562, 0.9655, 0.2606], ["O", 0.8866, 0.9031, 0.7056], ["O", 0.0504, 0.3449, 0.6395], ["O", 0.8216, 0.9308, 0.0325]]}, "run_times": ["r²SCAN and HSE06 on the channel's crystal in our DFT code (4 atoms): 11 s on 16 vCPUs (Intel Xeon).", "melt and quench of the insulator on the channel with PET-MAD, 10 runs (290 atoms): 1,353 to 1,752 s each on 16 vCPUs (AMD EPYC).", "r²SCAN relaxation of the stack in our DFT code, 10 runs (380 atoms): 423 to 1,025 s each on 16 vCPUs (Intel Xeon).", "melt, quench and vibrations of the glass with PET-MAD, on its energy's gradient, 6 runs (107 atoms): 2,519 to 2,680 s each on 4 vCPUs (Intel Xeon).", "r²SCAN relaxation of the glass in our DFT code, 6 runs (107 atoms): 161 to 912 s each on 16 vCPUs (AMD EPYC, Intel Xeon).", "levels of the glass in our DFT code, once with HSE06 and twice with dielectric-dependent PBE0, 6 runs (107 atoms): 294 to 857 s each on 16 vCPUs (AMD EPYC, Intel Xeon)."]}